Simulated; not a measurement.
{"material": "amorphous SiO₂/largely crystalline HfO₂ with an oxide layer of 50% Be and 50% Ga", "family": "dipole layers between amorphous silica and largely crystalline hafnia", "design": {"dopant": "Be", "codopant": "Ga", "share": 50}, "added_cations_1e14_per_cm2": {"Be": 3.63, "Ga": 3.63}, "method": "Learned potentials made this structure. NEP89 quenched the two films, and PET-MAD relaxed them, and then, with every mass set to 25 u, melted the middle of the stack at 5000 K, held it at 3200 K for 4.5 ps, cooled it to 1400 K in 9 ps and then to 100 K, and relaxed it. r²SCAN at 500 eV (PAW, Γ point, dipole correction) then relaxed it for up to 12 steps, towards 0.12 eV/Å. Atoms tagged 0 stayed where the potentials put them, and those tagged 2 moved as one body. The undoped stacks' and crystalline oxides' values were calculated beforehand in the DFT code, with the same PAW files. A threshold shift is the vacuum step of a blank, which is the same stack with a layer of HfO₂, less this stack's.", "check_against_measurements": "This method missed its check: for six elements, differences between mean shifts were 0.32 V off, where 0.25 was allowed and predicting no change gives 0.44. That supports a large change's direction, and not its size. The other quantities are unchecked. No measured shift was compared for Be. No measured shift was compared for Ga.", "limits": "There is no silicon channel, gate metal or fixed charge, and the layer was put at the interface by hand. The potentials have no explicit long-range electrostatics. PET-MAD's energies favour large dipoles more than r²SCAN's do, so it probably exaggerates differences between layers. The slab's free faces can set its gap. The melt's height is fixed by an assumed volume for each oxide, which the added thickness mostly repeats.", "note": "This is one small glass. Its step scatters from glass to glass by 0.6 to 1.2 V, depending on the layer, so only the mean of many is a prediction. A state's shares are as the DFT code divides it among the atoms, and another division would give other shares.", "zero_of_the_shifts": "The blank only adds HfO₂ to HfO₂, which should shift nothing, yet its vacuum step lies 0.26 ± 0.05 V from that of the stack with no layer, for an unknown cause. So the zero of these shifts is unsure by about that much, and those from the blank were mostly more negative than the measured ones.", "threshold_shift_of_all_cells_V": {"mean": 0.03, "standard_error": 0.076, "cells": 126, "mean_from_the_stack_with_no_layer": 0.293}, "r2SCAN": {"vacuum_step_hafnia_less_silica_eV": -2.109, "slab_gap_eV": 4.061, "highest_filled_state_shares": {"O": 0.96, "Si": 0.01, "Hf": 0.02, "Ga": 0.01, "Be": 0.0}, "lowest_empty_state_shares": {"O": 0.4, "Si": 0.0, "Hf": 0.59, "Ga": 0.0, "Be": 0.0}, "threshold_shift_V": 0.814, "largest_force_left_eV_per_angstrom": 0.081, "dopants": {"Be": {"effective_coordination_number": 2.9, "oxygen_bond_angstrom": 1.541, "share_of_its_oxygens_on_Si": 0.42, "share_of_its_oxygens_on_Hf": 0.67}, "Ga": {"effective_coordination_number": 4.22, "oxygen_bond_angstrom": 1.884, "share_of_its_oxygens_on_Si": 0.62, "share_of_its_oxygens_on_Hf": 0.44}}, "Si_O_Si_bridges": 38, "oxygens_on_one_Si": 20, "O_O_bonds": 0}, "structure_from_the_learned_potentials": {"cell_angstrom": [10.5, 10.5, 28.0], "elements": "O O Si O O O O Si O O O Si O O O Si O Si Si O O O O O O O Si O Si Si O O O Si O O Si O Si O Si O O O O Si O O Si O Si O O O O Si O O Si O O Si Si O O Si Si O Si Si O O O O Hf O O O O O O O O O Hf Hf O Hf Hf O O Hf O Hf O O O Hf O Hf Hf O O O O O O Hf Hf O O O Hf Hf O O Hf O Hf O O Hf O O O Hf O O O O Hf Hf O Hf O O O Hf O O O O Hf Hf O O Ga Be Ga O Be Be O Be O O Ga O O Ga O O", "tags": "100010011000011001001011001001101010111110011001111100111000010011110011221211122212221211122112112121212221221112121211222212211112221121112121111111111111111111", "positions_angstrom": [[6.37, 9.114, 9.877], [10.329, 9.98, 5.411], [3.38, 1.358, 6.114], [6.757, 5.049, 8.308], [0.706, 9.296, 9.919], [6.169, 8.656, 5.611], [4.841, 9.188, 7.793], [3.636, 7.447, 10.731], [2.708, 10.471, 14.7], [3.032, 5.545, 5.186], [8.821, 7.913, 5.487], [7.364, 7.682, 6.154], [7.902, 3.769, 6.339], [8.018, 7.181, 10.296], [2.96, 2.207, 10.319], [0.332, 0.782, 6.229], [10.494, 8.426, 7.519], [4.088, 2.093, 9.139], [10.331, 9.633, 8.608], [9.469, 2.91, 8.335], [8.829, 4.498, 10.317], [4.723, 3.605, 8.935], [4.438, 7.635, 12.129], [5.031, 0.812, 9.56], [10.488, 4.592, 6.631], [1.016, 7.548, 5.22], [10.035, 3.682, 9.596], [3.54, 8.05, 5.848], [9.413, 3.357, 6.774], [6.786, 1.462, 13.368], [9.029, 7.326, 15.519], [0.295, 0.471, 7.833], [10.48, 2.427, 10.53], [10.304, 8.426, 5.889], [7.013, 2.579, 12.241], [1.853, 0.997, 5.794], [0.935, 8.366, 11.244], [7.402, 8.218, 12.723], [3.142, 2.993, 11.738], [6.36, 7.048, 18.408], [0.262, 2.592, 12.077], [9.912, 2.078, 5.907], [6.963, 6.157, 5.851], [6.459, 4.878, 10.788], [0.778, 4.63, 9.115], [3.625, 4.202, 5.952], [1.872, 6.428, 7.351], [2.027, 7.2, 10.867], [7.675, 8.417, 9.239], [3.771, 8.934, 10.051], [4.949, 4.752, 10.17], [1.625, 9.201, 12.407], [3.558, 1.579, 7.721], [3.666, 2.724, 5.262], [4.648, 8.591, 14.978], [4.973, 9.706, 9.308], [3.691, 2.071, 12.903], [4.324, 0.111, 5.647], [2.386, 6.914, 5.868], [5.187, 4.408, 6.32], [7.48, 7.823, 7.754], [8.462, 7.296, 11.924], [4.714, 9.126, 6.192], [2.556, 3.998, 7.176], [10.004, 7.788, 11.798], [2.342, 6.019, 16.056], [6.831, 3.322, 15.704], [1.647, 3.545, 12.257], [6.7, 4.818, 6.697], [1.29, 4.928, 7.587], [5.752, 3.635, 16.845], [8.792, 9.59, 9.137], [6.431, 5.807, 22.75], [1.181, 8.561, 20.989], [9.859, 3.501, 17.191], [1.172, 5.833, 20.798], [9.899, 10.024, 19.212], [3.845, 5.978, 16.663], [10.088, 4.654, 15.384], [4.684, 8.562, 20.977], [4.683, 0.587, 20.792], [6.431, 0.556, 22.745], [8.31, 4.874, 17.169], [2.928, 5.808, 22.744], [9.933, 9.68, 21.287], [8.179, 1.844, 22.382], [1.469, 5.123, 17.268], [8.18, 7.092, 22.379], [1.036, 0.716, 18.641], [2.84, 7.072, 18.964], [10.009, 4.827, 19.12], [4.681, 1.845, 22.376], [4.679, 3.311, 20.987], [1.008, 3.618, 14.454], [3.199, 4.395, 19.09], [9.93, 8.245, 22.814], [5.707, 0.252, 13.096], [8.197, 0.624, 18.629], [6.428, 8.248, 22.801], [4.775, 0.381, 18.585], [4.68, 7.097, 22.371], [8.698, 10.217, 16.84], [6.428, 2.998, 22.811], [8.143, 0.829, 13.907], [1.176, 3.308, 20.986], [9.928, 5.803, 22.75], [8.187, 8.557, 20.989], [10.081, 8.683, 16.466], [9.926, 4.427, 21.279], [9.927, 2.996, 22.807], [4.14, 0.69, 16.71], [9.808, 7.363, 18.25], [3.24, 9.214, 16.266], [2.927, 4.429, 21.279], [8.103, 2.446, 16.319], [2.934, 8.247, 22.8], [3.904, 1.621, 14.826], [9.934, 0.555, 22.758], [8.119, 6.003, 18.672], [2.028, 5.372, 14.645], [2.928, 2.997, 22.806], [2.934, 9.68, 21.276], [8.186, 0.582, 20.801], [4.682, 5.832, 20.794], [4.606, 8.943, 17.782], [1.179, 1.844, 22.378], [2.935, 0.556, 22.743], [6.004, 2.217, 14.7], [0.051, 2.186, 15.698], [6.528, 9.729, 19.089], [4.448, 5.96, 18.575], [6.43, 4.429, 21.281], [8.177, 3.304, 20.987], [1.177, 7.094, 22.378], [9.555, 2.014, 18.553], [6.364, 1.767, 18.627], [8.178, 5.832, 20.798], [0.978, 6.402, 18.83], [7.269, 4.492, 14.664], [2.891, 0.013, 19.192], [1.176, 0.586, 20.798], [1.762, 7.568, 16.229], [6.437, 9.68, 21.276], [5.557, 8.768, 13.246], [10.297, 9.877, 14.846], [8.429, 5.871, 12.774], [9.191, 0.94, 15.358], [7.477, 5.135, 9.635], [7.955, 4.14, 12.107], [0.667, 1.424, 13.068], [5.951, 8.491, 18.321], [2.216, 3.843, 18.061], [2.646, 2.924, 15.366], [6.212, 3.297, 18.264], [1.407, 2.601, 18.008], [6.407, 4.575, 19.166], [8.657, 5.697, 14.826], [9.713, 3.511, 12.874], [4.055, 4.27, 11.449], [1.149, 10.288, 13.71], [1.28, 9.874, 17.16], [4.318, 6.238, 9.84]]}, "structure_after_r2SCAN": {"cell_angstrom": [10.5, 10.5, 28.0], "elements": "O O Si O O O O Si O O O Si O O O Si O Si Si O O O O O O O Si O Si Si O O O Si O O Si O Si O Si O O O O Si O O Si O Si O O O O Si O O Si O O Si Si O O Si Si O Si Si O O O O Hf O O O O O O O O O Hf Hf O Hf Hf O O Hf O Hf O O O Hf O Hf Hf O O O O O O Hf Hf O O O Hf Hf O O Hf O Hf O O Hf O O O Hf O O O O Hf Hf O Hf O O O Hf O O O O Hf Hf O O Ga Be Ga O Be Be O Be O O Ga O O Ga O O", "tags": "100010011000011001001011001001101010111110011001111100111000010011110011221211122212221211122112112121212221221112121211222212211112221121112121111111111111111111", "positions_angstrom": [[6.385, 9.102, 9.882], [10.329, 9.98, 5.411], [3.38, 1.358, 6.114], [6.757, 5.049, 8.308], [0.734, 9.294, 9.893], [6.169, 8.656, 5.611], [4.841, 9.188, 7.793], [3.691, 7.444, 10.691], [2.899, 10.517, 14.621], [3.032, 5.545, 5.186], [8.821, 7.913, 5.487], [7.364, 7.682, 6.154], [7.902, 3.769, 6.339], [8.133, 7.247, 10.292], [2.995, 2.202, 10.311], [0.332, 0.782, 6.229], [10.494, 8.426, 7.519], [4.114, 2.089, 9.126], [10.331, 9.633, 8.608], [9.469, 2.91, 8.335], [8.85, 4.474, 10.298], [4.723, 3.605, 8.935], [4.523, 7.597, 12.077], [5.068, 0.816, 9.539], [10.488, 4.592, 6.631], [1.016, 7.548, 5.22], [10.064, 3.664, 9.588], [3.54, 8.05, 5.848], [9.413, 3.357, 6.774], [6.928, 1.438, 13.266], [9.215, 7.309, 15.429], [0.295, 0.471, 7.833], [10.527, 2.405, 10.505], [10.304, 8.426, 5.889], [7.12, 2.555, 12.137], [1.853, 0.997, 5.794], [1.032, 8.384, 11.21], [7.517, 8.223, 12.726], [3.19, 3.036, 11.691], [6.596, 7.085, 18.261], [0.316, 2.6, 12.047], [9.912, 2.078, 5.907], [6.963, 6.157, 5.851], [6.488, 4.888, 10.784], [0.797, 4.621, 9.115], [3.625, 4.202, 5.952], [1.872, 6.428, 7.351], [2.084, 7.184, 10.834], [7.701, 8.434, 9.23], [3.798, 8.951, 10.056], [4.988, 4.779, 10.128], [1.799, 9.245, 12.308], [3.558, 1.579, 7.721], [3.666, 2.724, 5.262], [4.796, 8.59, 14.886], [4.997, 9.709, 9.3], [3.748, 2.148, 12.88], [4.324, 0.111, 5.647], [2.386, 6.914, 5.868], [5.187, 4.408, 6.32], [7.48, 7.823, 7.754], [8.585, 7.335, 11.897], [4.714, 9.126, 6.192], [2.556, 3.998, 7.176], [10.121, 7.841, 11.836], [2.557, 6.037, 15.9], [7.028, 3.314, 15.594], [1.69, 3.586, 12.197], [6.7, 4.818, 6.697], [1.29, 4.928, 7.587], [5.937, 3.65, 16.717], [8.792, 9.63, 9.12], [6.642, 5.856, 22.605], [1.392, 8.61, 20.845], [10.051, 3.506, 17.091], [1.384, 5.883, 20.653], [10.098, 10.048, 19.069], [4.06, 6.02, 16.515], [10.297, 4.651, 15.281], [4.896, 8.612, 20.833], [4.895, 0.637, 20.648], [6.643, 0.606, 22.601], [8.493, 4.854, 17.058], [3.14, 5.858, 22.599], [10.145, 9.73, 21.142], [8.39, 1.893, 22.238], [1.7, 5.132, 17.105], [8.391, 7.142, 22.235], [1.237, 0.737, 18.506], [3.059, 7.12, 18.816], [10.23, 4.85, 18.976], [4.892, 1.895, 22.232], [4.891, 3.361, 20.842], [1.231, 3.613, 14.378], [3.397, 4.453, 18.936], [10.142, 8.295, 22.67], [5.819, 0.257, 13.02], [8.395, 0.657, 18.477], [6.64, 8.298, 22.657], [4.986, 0.394, 18.46], [4.892, 7.147, 22.226], [8.877, 10.222, 16.712], [6.64, 3.048, 22.666], [8.298, 0.819, 13.793], [1.388, 3.358, 20.842], [10.139, 5.853, 22.605], [8.398, 8.607, 20.844], [10.27, 8.693, 16.336], [10.137, 4.477, 21.135], [10.139, 3.046, 22.662], [4.335, 0.713, 16.612], [10.035, 7.368, 18.122], [3.415, 9.234, 16.177], [3.139, 4.478, 21.135], [8.289, 2.43, 16.217], [3.145, 8.297, 22.656], [4.085, 1.678, 14.777], [10.145, 0.605, 22.614], [8.349, 6.038, 18.524], [2.242, 5.379, 14.494], [3.14, 3.047, 22.662], [3.145, 9.73, 21.131], [8.398, 0.632, 20.657], [4.893, 5.882, 20.649], [4.838, 8.963, 17.654], [1.39, 1.894, 22.234], [3.146, 0.606, 22.599], [6.185, 2.215, 14.605], [0.245, 2.167, 15.625], [6.756, 9.753, 18.952], [4.672, 6.016, 18.42], [6.642, 4.479, 21.136], [8.388, 3.354, 20.842], [1.389, 7.144, 22.234], [9.771, 2.029, 18.453], [6.562, 1.802, 18.503], [8.389, 5.882, 20.653], [1.218, 6.405, 18.668], [7.484, 4.464, 14.539], [3.097, 0.008, 19.05], [1.388, 0.635, 20.653], [1.948, 7.572, 16.093], [6.649, 9.73, 21.131], [5.655, 8.763, 13.143], [10.487, 9.874, 14.727], [8.579, 5.887, 12.704], [9.378, 0.94, 15.223], [7.493, 5.028, 9.619], [8.025, 4.142, 12.105], [0.804, 1.457, 13.033], [6.19, 8.524, 18.169], [2.456, 3.856, 17.875], [2.84, 2.972, 15.381], [6.403, 3.328, 18.137], [1.629, 2.623, 17.916], [6.605, 4.608, 19.028], [8.871, 5.688, 14.697], [9.757, 3.491, 12.844], [4.076, 4.326, 11.407], [1.355, 10.323, 13.622], [1.471, 9.881, 17.036], [4.374, 6.263, 9.771]]}, "run_times": ["melt and quench of 2 cells with the learned potential PET-MAD, 64 runs (162 atoms): 2,162 to 5,181 s each on 4 vCPUs (AMD EPYC, Intel Xeon).", "r²SCAN relaxation, 127 runs (162 atoms): 99 to 544 s each on 16 vCPUs (AMD EPYC, Intel Xeon).", "HSE06 single point, 4 runs (162 atoms): 390 to 727 s each on 16 vCPUs (AMD EPYC, Intel Xeon)."]}